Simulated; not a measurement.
{"property": "core-level binding energies and their shifts (XPS)", "surface": "Ru(0001), with a quarter layer of O in hcp hollows (2×2)", "species": "GaEt3 (triethylgallium), adsorbed whole. Its Ga is bonded to 1 O of the surface; 3 of its H are each bonded to 1 Ru of the surface.", "structure_from": "r²SCAN+rVV10 in our DFT code relaxed it, after a search with a learned potential. It's the lowest structure found in which the adsorbate stays whole, but the search also met a lower product of a reaction. In that functional it lies at -2.08 eV from the clean slab and the free adsorbate.", "series": ["Core levels after adsorption of compounds of Ga on Ru(0001), with a quarter layer of O in hcp hollows (2×2), changing the ligands", "Core levels after adsorption of GaEt3 on metals with adsorbed O, changing the metal, with its usual cover of O", "Core levels after adsorption of GaEt3 on the metals, nitrides and oxides that meet in selective deposition, changing the surface", "Core levels after adsorption of GaEt3 on Ru(0001), changing how the surface is ended"], "slab": "The slab was cut from the bulk crystal, with 4 atomic layers. The lowest 2 are held at the bulk's places. Here its cell has 64 Ru, 4 O, Ga, 6 C and 15 H in all, on 1.01 nm², which makes 0.99 of the added species per nm².", "definition": "A binding energy is the energy that takes one electron out of that atom's core shell, with the other electrons relaxed and the nuclei held, as in the main line of an X-ray photoelectron spectrum (XPS). It counts from the Fermi level. For a shift from a gas, the clean face's work function is added. A shift is this line less the other, so that a positive one is a higher binding energy. Its initial-state part is the change in the depth of the shell's Kohn–Sham level without a hole, and its final-state part is the rest, which is negative where the hole is better screened. Satellites, multiplets and vibrations are left out.", "method": "Plane-wave PAW DFT in VASP 6.6.1, in r²SCAN, RPBE and PBEsol, all on that one structure, with a cutoff of 450 eV, real-space projectors, Gaussian smearing of 0.15 eV, a shifted 3×3 mesh, and the Coulomb kernel cut off across the vacuum. The PAW files are Ru, O, Ga_d, C and H. Each energy is the difference of two self-consistent total energies, with and without the hole (ΔSCF). The hole is spherical and has no spin, and the rest of the core is frozen. The runs have no spin. The electron goes to the Fermi level. Our own classical correction, for a charge and its mirror image with the calculated dipole, takes out the repulsion of the hole's periodic images. Charges are Bader's, from critic2, and count the hole's own. They're only a rough guide to a shift, since a hole makes its atom's basin swell, and the border between two atoms of one element moves easily. So a species' gain of Bader electrons overstates what the hole draws from the slab, most of all where its atom is bonded to the surface. A bond here is a distance within about 0.4 Å of the sum of two covalent radii.", "scale": "The calculation gives only differences, so each functional is made to match one measured line of each element, which no shift depends on: Ga 2p3/2 at 1116.4 eV from the Fermi level in gallium (as given by the X-Ray Data Booklet); C 1s at 290.84 eV in CH4 gas (as given by Wang and Chong, 2025); O 1s at 539.9 eV in H2O gas (as given by Ozaki et al., 2016); Ru 3d5/2 at 280 eV from the Fermi level in ruthenium (as given by the X-Ray Data Booklet).", "known_errors": "Our lab check was on faces of metals, clean and with atoms or small molecules. r²SCAN missed 19 measured shifts of the substrate's own top atoms by 0.07 eV on average, or 20% of their mean size (RPBE by 0.06 eV and PBEsol by 0.06 eV), and by 0.1 at most, and had the right sign in 15 of the 15 of 0.2 eV or more. It missed 34 binding energies by 0.20 eV on average, or 0.05% (RPBE by 0.26 eV and PBEsol by 0.27 eV), and by 0.7 at most. In a change of those from one species or surface to another it missed by 0.29 eV, or 23% of the changes' mean size. That met our own marks. It had no case like this one, with such a species on this sort of substrate, so these values' errors may be larger. The scale of Ga is set in a metallic crystal, and carries over to other materials less well. On such scales r²SCAN's binding energies of gases were off from measurements by -0.1 to +0.1 eV for Sn, -1.2 to -0.3 eV for Ti, -1.1 to -0.3 eV for Cr, +0.3 to +0.4 eV for Fe and +0.2 to +0.9 eV for Co (at most 0.3%), and no other element was tested. A distance between such a line and another element's has that error too, and shifts between like compounds should be surer. On the molecules by which we chose the PAW files, r²SCAN's shifts differed on average from those of all-electron PySCF, whose whole core relaxes, by 0.04 eV for Ga (2%; 4 molecules; 0.29 eV in the final-state part alone), 0.05 eV for C (1%; 10 molecules; 0.03 eV in the final-state part alone), 0.03 eV for O (2%; 8 molecules; 0.05 eV in the final-state part alone) and 0.34 eV for Ru (5%; 3 molecules; 0.07 eV in the final-state part alone). In tests on Al, Cu or Ru, a line moved by 0.02 eV on average and 0.07 at most with the holes twice as far apart, at the same coverage (6 holes, in PBEsol); by 0.01 eV on average and 0.02 at most with a finer k-mesh (6 holes, in PBEsol); by 0.04 eV on average and 0.14 at most with a cutoff of 600 eV and exact projectors (6 holes, in r²SCAN). At the top of a tall species the holes' distance moved one by 0.11 eV. No thicker slab of a metal was tested. No shift of a surface species from a free molecule was checked against measurements, and such a one also has the error of the face's vacuum level. The lines are for this coverage, and include the field of the species in the other cells. In three PBEsol tests outside metals, a quarter of the coverage moved a line by 0.14 to 0.37 eV, or 14 to 27% of the species' change to the vacuum level. A line also depends on its structure: bonds 0.02 Å shorter moved one molecule's Hf 4f by 0.22 eV.", "substrate": {"about": "Its own lines are of a hole in a supercell of 96 atoms of the bulk crystal, at the slab's calculated lattice. The scales' crystals have lattices of their own, so even a pure metal's line can differ a little from the one that sets its scale.", "binding_energy_eV": {"Ru 3d5/2": {"r²SCAN": 279.99, "RPBE": 280.0, "PBEsol": 279.99}}, "clean_face's_work_function_eV": {"r²SCAN": 5.21, "RPBE": 5.02, "PBEsol": 5.3}, "work_function_with_the_species_in_r²SCAN_eV": 4.52}, "lines": [{"line": "Ga 2p3/2", "atom": "Ga1", "which_is": "Ga in GaEt3, bonded to 3 C, and to O of the surface", "atoms_like_it_with_itself": 1, "bond_lengths_ang": {"C": [2.0, 2.0, 2.0], "surface O": [2.06]}, "height_over_the_clean_face's_outermost_heavy_atom_ang": 2.1, "binding_energy_eV": {"r²SCAN": 1115.93, "RPBE": 1115.9, "PBEsol": 1115.82}, "shifts": [{"from": "free GaEt3's Ga bonded to 3 C", "eV": {"r²SCAN": -1.62, "RPBE": -1.69, "PBEsol": -1.54}, "initial-state_part_in_r²SCAN_eV": 0.26, "final-state_part_in_r²SCAN_eV": -1.88}], "in_r²SCAN": {"bader_charge_without_and_with_the_hole_e": [1.31, 1.57], "species'_gain_of_bader_electrons_with_the_hole": 0.42, "correction_for_the_hole's_images_already_included_eV": -0.08}}, {"line": "C 1s", "atom": "C2", "which_is": "C in GaEt3, bonded to 2 H, C and Ga", "atoms_like_it_with_itself": 3, "bond_lengths_ang": {"H": [1.1, 1.1], "C": [1.52], "Ga": [2.0]}, "height_over_the_clean_face's_outermost_heavy_atom_ang": 2.3, "binding_energy_eV": {"r²SCAN": 283.19, "RPBE": 283.26, "PBEsol": 283.27}, "shifts": [{"from": "free GaEt3's C bonded to 2 H, C and Ga", "eV": {"r²SCAN": -1.08, "RPBE": -1.16, "PBEsol": -1.03}, "initial-state_part_in_r²SCAN_eV": 0.72, "final-state_part_in_r²SCAN_eV": -1.8}], "in_r²SCAN": {"bader_charge_without_and_with_the_hole_e": [-0.35, -1.17], "species'_gain_of_bader_electrons_with_the_hole": 0.37, "correction_for_the_hole's_images_already_included_eV": -0.12}}, {"line": "C 1s", "atom": "C3", "which_is": "C in GaEt3, bonded to 3 H and C", "atoms_like_it_with_itself": 3, "bond_lengths_ang": {"H": [1.09, 1.09, 1.13], "C": [1.52]}, "height_over_the_clean_face's_outermost_heavy_atom_ang": 1.8, "binding_energy_eV": {"r²SCAN": 283.96, "RPBE": 283.96, "PBEsol": 283.89}, "shifts": [{"from": "free GaEt3's C bonded to 3 H and C", "eV": {"r²SCAN": -1.16, "RPBE": -1.3, "PBEsol": -1.15}, "initial-state_part_in_r²SCAN_eV": 1.43, "final-state_part_in_r²SCAN_eV": -2.59}], "in_r²SCAN": {"bader_charge_without_and_with_the_hole_e": [0.01, -1.1], "species'_gain_of_bader_electrons_with_the_hole": 0.41, "correction_for_the_hole's_images_already_included_eV": -0.05}}, {"line": "O 1s", "atom": "O4", "which_is": "surface O bonded to 3 Ru, and to Ga of the species", "atoms_like_it_with_itself": 1, "bond_lengths_ang": {"Ru": [2.04, 2.04, 2.04], "species Ga": [2.06]}, "height_over_the_clean_face's_outermost_heavy_atom_ang": 0.0, "binding_energy_eV": {"r²SCAN": 530.53, "RPBE": 530.59, "PBEsol": 530.85}, "in_r²SCAN": {"bader_charge_without_and_with_the_hole_e": [-1.01, -0.73], "correction_for_the_hole's_images_already_included_eV": 0.0}}, {"line": "Ru 3d5/2", "atom": "Ru5", "which_is": "surface Ru bonded to H and 9 Ru", "atoms_like_it_with_itself": 3, "bond_lengths_ang": {"H": [2.01], "Ru": "2.57 to 2.71"}, "height_over_the_clean_face's_outermost_heavy_atom_ang": -1.2, "binding_energy_eV": {"r²SCAN": 279.57, "RPBE": 279.59, "PBEsol": 279.62}, "shifts": [{"from": "the substrate's own line", "eV": {"r²SCAN": -0.43, "RPBE": -0.41, "PBEsol": -0.37}, "initial-state_part_in_r²SCAN_eV": -0.4, "final-state_part_in_r²SCAN_eV": -0.03}], "in_r²SCAN": {"bader_charge_without_and_with_the_hole_e": [0.02, -0.26], "correction_for_the_hole's_images_already_included_eV": 0.0}}], "agreement_of_the_functionals": {"shifts_whose_sign_they_agree_on": 4, "shifts_whose_sign_they_disagree_on": 0, "their_mean_span": "0.12 eV, or 11% of the shifts' mean size"}, "clean_face's_top_atoms'_binding_energies_in_r²SCAN_eV": ["O bonded to 3 Ru, 0.0 Å deep: 530.12", "Ru bonded to O and 9 Ru, 1.1 Å deep: 280.10", "Ru bonded to 9 Ru, 1.2 Å deep: 279.49", "Ru bonded to 12 Ru, 3.2 Å deep: 280.20"], "structure": {"about": "In Å, with z along the outward normal. The atoms with lines are numbered, and the rest of the species and the slab's nearest atoms follow.", "cell_ang": [[10.788, 0.0, 0.0], [-5.394, 9.343, 0.0], [0.0, 0.0, 21.0]], "atoms": ["Ga1 0.00 0.00 0.00", "C2 -0.89 -1.77 0.23", "C3 2.62 1.38 -0.33", "O4 0.00 0.00 -2.06", "Ru5 -2.69 1.55 -3.30", "C -2.50 1.59 -0.33", "C -1.09 1.66 0.23", "H -3.00 2.56 -0.43", "H -2.50 1.10 -1.35", "H -3.16 0.92 0.23", "H -1.15 1.89 1.30", "H -0.55 2.49 -0.23", "C -0.12 -2.96 -0.33", "H 0.79 -3.19 0.23", "H -0.72 -3.88 -0.42", "H 0.29 -2.71 -1.35", "H -1.88 -1.72 -0.22", "H -1.06 -1.94 1.31", "C 1.98 0.12 0.23", "H 2.20 1.62 -1.35", "H 2.37 2.28 0.23", "H 3.71 1.32 -0.42", "H 2.21 0.06 1.31", "H 2.43 -0.77 -0.22", "Ru 2.69 1.55 -3.30", "Ru 0.00 -3.10 -3.30", "Ru 1.44 -0.83 -3.25", "Ru 0.00 1.66 -3.25", "Ru -1.43 -0.83 -3.25", "Ru -1.32 2.35 -5.33", "Ru -2.70 -0.03 -5.32", "Ru -4.07 2.35 -5.32", "Ru -5.39 1.65 -3.23", "Ru -1.26 3.85 -3.23", "Ru -3.97 -0.83 -3.24", "Ru -4.12 3.85 -3.23", "O -2.69 4.67 -2.10", "O 2.70 4.67 -2.10", "O -5.39 0.00 -2.10", "Ru 1.27 3.86 -3.24", "Ru 2.71 -3.03 -3.24", "Ru -6.66 3.84 -3.23", "Ru 0.01 0.00 -5.38", "Ru 3.97 -0.83 -3.23", "Ru -2.71 -3.03 -3.23"]}, "run_times": ["the ground state of a slab in VASP, in PBEsol and then RPBE and then r²SCAN (90 atoms): 1,120 s on 16 vCPUs (AMD EPYC).", "a core hole of a slab in VASP, in PBEsol and then RPBE and then r²SCAN, 5 runs (90 atoms): 1,688 to 2,490 s each on 16 vCPUs (AMD EPYC, Intel Xeon)."]}